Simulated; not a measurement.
{"step": "IrH(CO)3* → IrH(CO)2* + CO*", "face": "Ir(111)", "about": "Part of a network of reactions for the thermal atomic layer deposition of Ir on itself. The slab was cut from the crystal at rev-vdW-DF2's lattice (a = 3.859 Å), and is 11.1 Å thick, with its lowest 67% of atoms held. In rev-vdW-DF2's tests of this slab with Cl, CO and an adatom, a finer k-mesh than the energies' moved an energy of adsorption by up to 0.02 eV (1.0%), a wider cell (where the site was the same) by 0.05 eV (2.3%), and more held layers by 0.06 eV (2.9%), where the percentages are of those energies' mean size.", "method": "Plane-wave PAW DFT in our DFT code. rev-vdW-DF2 made the structures and vibrations, from starts that learned potentials proposed, and r²SCAN+rVV10, optB88-vdW and RPBE are single points on those structures. optB88-vdW is close kin to rev-vdW-DF2, so their agreement shows little, and RPBE has no dispersion, so it binds large fragments too weakly. A star marks what is adsorbed. Each fragment is alone in its cell on a clean face, where a film that grows is crowded and rough. Energies are electronic, with no zero-point energy unless they say so. The slab is Ir96, with its lowest 64 atoms held, in a cell of 1.03 nm² by 30 Å, with a dipole correction. Its k-mesh is 2×2 shifted for structures and 3×3 shifted for energies, which are extrapolated from a Gaussian smearing of 0.2 eV. Each energy had a search for lower electronic states. rev-vdW-DF2's also tested for a magnet, and the other methods have spin only where it found one. Wavenumbers are with the slab held still, so by the reduced mass the stretch of a bond to one of its atoms is too low, by up to about half where that atom is much the lighter. Reactants and products are each at their lowest found, and apart, from runs that aren't among those timed here. Atoms count as bonded within 1.22 times the sum of their covalent radii plus 0.1 Å, and hollows of different stacking aren't told apart.", "search": "The learned potential PET-MAD began 18 scans and 40 guesses with the bonds half made, and refined the lowest, which it also tried at 24 other places. Another learned potential climbed from 32 copies of the lowest tops. DFT tried 4 of the lowest paths, and a lower one may exist. Moves between sites and conformers are taken to be faster than the step. One calculator jumped between all these structures, which is the likely cause of any warning on its trajectory's energy.", "known_errors": ["Against 15 barriers of small molecules on Ru, Rh, Ir and NiAl, derived from measurements (three are those of functionals that match molecular beams, one of them RPBE), the mean absolute error was 0.41 eV (46% of the mean size) in rev-vdW-DF2, 0.50 (55%) in r²SCAN+rVV10, 0.35 (39%) in optB88-vdW and 0.16 (18%) in RPBE. On average rev-vdW-DF2 put the 7 from the gas 0.56 eV (77%) too low, the 5 splittings on the surface 0.29 eV (31%) too low and the 3 recombinations 0.28 eV (22%) too high. In rev-vdW-DF2, 29 differences between them of over 0.2 eV (0.87 on average) were 58% off, and 86% had the right sign. So rev-vdW-DF2 missed our pass mark (0.2 eV and 25%, with differences under 50% off and 85% right in sign). RPBE met it. Trends between faces are barely tested. No measured case had a halogen, a precursor or a large ligand, or was on Mo or a silicide.", "In all 26 whole reactions that were checked against tabulated enthalpies (of metal halides, carbonyls and RuO₄), all four methods put the way from the gaseous precursor to the film too far uphill, by a mean 1.6 to 1.9 eV a molecule (47% to 57% of the mean size). Their spread doesn't show this error, and how it's shared among the steps is unknown.", "A random 162 steps were searched again on PET-MAD alone, about three times as hard and from another seed. In rev-vdW-DF2 its top was over 0.1 eV lower (about 14% of a typical barrier) in 24, and that much higher in 11. Only 10 of the lower ones were converged saddles that lead to the products, and those were at most 0.5 eV lower.", "As a test of the program alone, VASP made r²SCAN+rVV10 single points on the same structures for 1099 steps of smaller fragments without spin. Its barriers differed from our DFT code's by a mean 0.004 eV (0.6% of their mean size), and by at most 0.03."], "outcome": "The top is a saddle that was converged on DFT's forces, with a negative curvature along its mode. DFT relaxations from its two sides gave the structures before and after it. Those could stop at 0.05 eV/Å, so either may be a shelf and no true minimum.", "top_above_the_reactants_eV": {"rev-vdW-DF2": 0.02, "r²SCAN+rVV10": 0.03, "optB88-vdW": 0.0, "RPBE": 0.0, "range": "0.03 eV, of values near zero (0.03 eV without RPBE)"}, "reaction_energy_eV": {"rev-vdW-DF2": -0.48, "r²SCAN+rVV10": -0.54, "optB88-vdW": -0.51, "RPBE": -0.57, "range": "0.09 eV, 17% of their mean size (0.06 eV without RPBE)", "signs": "agree"}, "rates": {"about": "By transition-state theory, at kT/h over the highest in free energy of the top and the two sides, with no tunnelling, diffusion or count of equivalent paths. Where two fragments meet, a constant is per site, and is to be multiplied by both coverages. The adsorbate's atoms vibrate harmonically on a rigid slab, with imaginary modes and those under 50 cm⁻¹ raised to that, which understates the entropy of what is loosely bound.", "°C": [200, 300, 400], "forward": {"rev-vdW-DF2_zero_point_change_to_the_top_eV": -0.01, "rev-vdW-DF2_prefactor_over_the_top_at_300_°C_per_s": "5.4e+12", "log10_rate_constant_per_s": {"rev-vdW-DF2": [12.6, 12.6, 12.6], "r²SCAN+rVV10": [12.5, 12.6, 12.6], "optB88-vdW": [12.8, 12.8, 12.8], "RPBE": [12.8, 12.8, 12.8], "range": [0.3, 0.2, 0.2], "range_without_RPBE": [0.3, 0.2, 0.2]}}, "backward": {"rev-vdW-DF2_zero_point_change_to_the_top_eV": -0.01, "rev-vdW-DF2_prefactor_over_the_top_at_300_°C_per_s": "2.0e+12", "log10_rate_constant_per_s": {"rev-vdW-DF2": [7.1, 8.0, 8.7], "r²SCAN+rVV10": [6.4, 7.5, 8.2], "optB88-vdW": [7.0, 8.0, 8.6], "RPBE": [6.4, 7.4, 8.2], "range": [0.7, 0.6, 0.5], "range_without_RPBE": [0.7, 0.5, 0.5]}}}, "in_rev-vdW-DF2": {"apart": {"IrH(CO)3*": "Ir to 3 Ir; C to 1 Ir; H to 1 Ir", "IrH(CO)2*": "Ir to 3 Ir; H to 1 Ir", "CO*": "C to 1 Ir"}, "along_the_path": {"before": {"eV_against_the_top_on_the_structures_mesh": -0.03, "parting_Ir1–C6_Å": 2.17, "bonded": "Ir to 3 Ir; C to 1 Ir; H to 1 Ir"}, "top": {"eV_against_the_top_on_the_structures_mesh": 0.0, "parting_Ir1–C6_Å": 2.43, "bonded": "Ir to 2 Ir; C to 1 Ir; H to 1 Ir"}, "after": {"eV_against_the_top_on_the_structures_mesh": -0.43, "parting_Ir1–C6_Å": 3.47, "bonded": "Ir to 3 Ir; C to 1 Ir; H to 1 Ir"}}, "at_the_top": {"bonds_to_the_slab_Å": {"Ir1–Ir(s)": [2.62, 2.72], "C6–Ir(s)": [1.91], "H8–Ir(s)": [1.7]}, "own_bonds_Å": {"Ir1–C2": 1.89, "C2–O3": 1.15, "Ir1–C4": 1.87, "C4–O5": 1.15, "Ir1–C6": 2.43, "C6–O7": 1.17, "Ir1–H8": 1.85}, "bader_charge_e": -0.07, "bader_charges_e": {"Ir1": 0.45, "C2": 0.98, "O3": -1.08, "C4": 0.98, "O5": -1.09, "C6": 0.91, "O7": -1.08, "H8": -0.12}, "work_function_eV": {"clean": 5.75, "with_it": 5.84}, "d_band_centre_of_the_bonded_atoms_when_clean_eV": -2.13, "largest_move_of_a_slab_atom_Å": 0.27, "wavenumbers_cm-1": "100i 37 44 52 63 76 78 89 128 281 387 414 426 445 460 479 498 520 535 1090 1631 1890 2003 2051", "structure_Å": "Ir1 0.00 0.00 2.28; C2 -0.71 -0.67 3.89; O3 -1.17 -1.03 4.88; C4 0.77 1.48 3.13; O5 1.24 2.38 3.67; C6 2.06 -1.30 2.17; O7 2.52 -1.57 3.21; H8 -0.92 -1.51 1.72; Ir(s) 0.62 1.15 0.00; Ir(s) -0.80 -1.31 0.04; Ir(s) 1.98 -1.27 0.27"}}, "run_times": ["a search for a fragment's poses with the learned potential PET-MAD (104 atoms): 1,653 s on 16 vCPUs (AMD EPYC).", "a search for a step's saddles with the learned potential PET-MAD (104 atoms): 1,410 s on 16 vCPUs (AMD EPYC).", "rev-vdW-DF2 search for a saddle and its ends in our DFT code, with the learned potential PET-MAD choosing the steps, 2 runs (104 atoms): 1,265 to 1,903 s each on 16 vCPUs (AMD EPYC).", "rev-vdW-DF2 relaxation of a slab in our DFT code (96 atoms): 58 s on 16 vCPUs (AMD EPYC).", "rev-vdW-DF2 single point on a slab in our DFT code, with a search for lower electronic states, 3 runs (96 to 104 atoms): 37 to 915 s each on 16 vCPUs (AMD EPYC).", "r²SCAN+rVV10 single point on a slab in our DFT code, with a search for lower electronic states, 2 runs (96 to 104 atoms): 276 to 458 s each on 16 vCPUs (AMD EPYC).", "optB88-vdW single point on a slab in our DFT code, with a search for lower electronic states, 2 runs (96 to 104 atoms): 70 to 124 s each on 16 vCPUs (AMD EPYC).", "RPBE single point on a slab in our DFT code, with a search for lower electronic states, 2 runs (96 to 104 atoms): 52 to 98 s each on 16 vCPUs (AMD EPYC).", "searches for saddles and their ends with a learned potential, and not DFT (104 atoms): 28 s on one shared H100.", "rev-vdW-DF2 force constants of an adsorbate by finite differences in our DFT code, 2 runs (104 atoms): 1,117 to 1,124 s each on 16 vCPUs (AMD EPYC)."]}